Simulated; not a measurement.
{"subject": "A step of wet etching: the Si–F bond of Si(SiH₃)₃–F, attacked in water by OH⁻, with 4 further water molecules", "context": "The cluster is a free molecule that stands for one site of silicon after a halogen's etch, with no lattice to hold it. The etchant is met in TMAH, KOH and ammonia baths. Clusters and etchants are crossed systematically, so this needn't be a workable etch, and one step's rate isn't a film's etch rate.", "cluster_smiles": "[SiH3][Si:1]([SiH3])([SiH3])[F:2]", "etchant_smiles": "[OH-:3]", "numbered_atoms": "1 is the centre, 2 leaves it, and 3 or an atom like it attacks. Protons on N, O, S and halogens are free to move, so the names are of the starting forms.", "total_charge": -1, "method": {"search": "A learned potential (OrbMol-v2), with a correction for the solvent that we fitted to DFT, searched at random for the complexes, intermediates and saddles, with protons passing directly or by way of the other molecules. It kept only paths on which the named etchant breaks the named bond, though a water may bind the centre too, and which leave the cluster's other bonds whole. So an attack by another of the molecules, on another bond or on a capping group may be faster. Most of that search ran on a quicker network that we taught to copy the potential, which then refined the lowest. All structures are closed shells, so no path by way of radicals, or of the solid's own electrons and holes, was searched.", "structures_and_vibrations": "B3LYP-D4 in PySCF, in a C-PCM continuum of water with SMD's radii (but at least 2 Å for metals), then converged the lowest candidates, followed each saddle downhill to both its ends by relaxations in short steps, and gave the vibrations, by differences of its forces. Its basis is def2-SVP on H to F, and def2-TZVP on heavier atoms without the main groups' f functions, with diffuse functions on N, chalcogens and halogens. Every structure, vibration and energy here is from DFT or beyond. ", "energies": "Final energies are single points by PySCF, in the def2-TZVPD basis with density fitting, in SMD's continuum of water at 25 °C, with SMD18's radii for Br and I and at least 2 Å for each metal. Elements past Kr have def2's scalar-relativistic core potentials, and there is no other relativity, no spin–orbit coupling and no counterpoise correction. The second continuum is C-PCM, with 1.2 times the van der Waals radii (1.32 Å for H, and at least 2.4 Å for metals) and no surface tensions. The values in a vacuum are on the same structures. There most ions with two or more negative charges don't bind their last electrons, which only the basis holds in. CCSD(T) is a composite estimate of its basis limit in a vacuum, with ωB97M-V's solvation energy added: Hartree–Fock in quadruple zeta, MP2's correlation extrapolated from triple and quadruple zeta (both by PySCF), and Psi4's DLPNO-CCSD(T) less its local MP2 in triple zeta, with its normal cut-offs, but for a tight one on pairs and looser ones on triples. The bases are jun-cc-pV(n+d)Z for H, B to F and Al to Cl, cc-pwCVnZ for the d block, and aug-cc-pwCVnZ less its highest diffuse shell for the heavier p block, with core potentials from Cu on. The d block's outer cores and the heavier p block's d shells are correlated, and other cores are frozen. On 14 small reactions of ours, the local approximation was 0.014 eV (0.6% of their mean size) from canonical CCSD(T) on average, and at most 0.04 eV (3%), and bound every complex a little too weakly.", "charges_and_bond_orders": "Charges, Wiberg's bond orders (both in intrinsic atomic orbitals) and frontier levels are ωB97M-V's in SMD. Atoms are numbered by their lines in that point's own structure, and angles are in degrees.", "free_energies": "A free energy adds to each method's energy the zero-point and thermal terms of a rigid rotor and harmonic oscillator, with Grimme's free-rotor entropy for soft modes, at 1 mol/L. Each state is the lowest arrangement that was found for it, with no symmetry number or entropy of conformers, so values are for one bond. Changes of conformer and of hydrogen bonds, the moves of protons away from an intermediate's centre or within the reactants' and products' complexes, and a metal's uptake of water are all taken to be fast.", "barriers_and_rates": "The barrier is the largest rise in free energy along the path, from the separate reactants, their complex, or any intermediate that is reached before that rise's top. B3LYP-D4, with estimated thermal terms, judges which minima off the path are so reached. But where such a minimum seemed deep enough to raise the barrier, and its way in lay within about 30 kJ/mol of that top, ωB97M-V at 25 °C settles it for all methods. Every method's barrier is along the path that is lowest by ωB97M-V, which needn't be its own lowest. Rates are Eyring's, with no tunnelling or recrossing. The continuum is that of pure water at 25 °C at every temperature, which is a rough stand-in for a hot or concentrated bath, and its own entropy is counted in the energy. Bringing molecules together costs a gas's entropy here, so a barrier from the separate reactants probably grows too fast with temperature, by roughly 15 kJ/mol in 100 K, and these rates give no reliable activation energy."}, "known_errors": "These calculations missed their check against measurements, in every method. On 31 measured rates of molecules in water, ωB97M-V's barriers are 13 kJ/mol (17%) off on average, which is over a hundredfold in rate. It orders 49 of 53 clearly different pairs of molecules' rates rightly, but its differences are about as far off as the measured ones are large. Against 19 etch rates of Si, Ge and their compounds, each taken as one site's barrier, it's 27 kJ/mol (30%) off, and orders only 16 of 21 clear pairs rightly, so it doesn't predict selectivities. Its 22 activation energies are 30 kJ/mol (51%) too low on average. No molecule tested an oxidation, fluoride's attack on Si, or any bond of Si or Ge but Si–O, and nothing tested HfO₂, ZrO₂, a low-k film or any III–V compound but AlN. Water's own path also runs in such a bath, so a barrier above water's doesn't mean that this etchant slows the step. In our own tests, three new searches in place of the one, with an earlier and less thorough way of following them up, moved 102 barriers by 4 kJ/mol (6%) on average, 13 of them by over 10, and by at most 26. Converging and vibrating the structures again in a triple-zeta basis on every atom moved 21 smaller cases' barriers by 1.2 kJ/mol (1.4%) on average, and by at most 4. The forces leave out the grid's response. Adding it, on a finer grid, moved 34 structures' free energies by 0.3 kJ/mol on average (0.4% of a typical barrier), and by at most 3.", "separate_reactants": {"about": "The zero of every level is the cluster alone at 1 mol/L, and the etchant together with its waters at 1 mol/L, each in the continuum. The etchant's waters are arranged as in a further search, for forms with fewer hydrogen bonds, whose softer vibrations lower the free energy. ", "cluster": {"centre": "Si2", "centre's_charge": 0.55, "centre's_neighbours": [{"atoms": "Si2–F1", "group": "F, which leaves", "length_ang": 1.655, "bond_order": 0.59, "charge": -0.59, "hydrogen_bonds_accepted": 0}, {"atoms": "Si2–Si3", "group": "SiH₃", "length_ang": 2.353, "bond_order": 0.97, "charge": 0.38, "angle_from_the_leaving_atom": 108}, {"atoms": "Si2–Si4", "group": "SiH₃", "length_ang": 2.353, "bond_order": 0.97, "charge": 0.38, "angle_from_the_leaving_atom": 108}, {"atoms": "Si2–Si5", "group": "SiH₃", "length_ang": 2.353, "bond_order": 0.97, "charge": 0.38, "angle_from_the_leaving_atom": 108}], "highest_filled_eV": -9.659, "lowest_empty_eV": 0.557}, "etchant_with_its_waters": {"molecules": "OH⁻ + 4 H₂O", "highest_filled_eV": -9.997}}, "mechanism": "associative: the centre takes a new group, and the bond breaks afterwards", "lowest_path_found": [{"point": "the reactants' complex", "molecules": "Si₄H₉F + OH⁻ + 4 H₂O", "free_energy_at_25_C_kJ_per_mol": {"ωB97M-V": 20.5, "PBE0-D3(BJ)": 23.2, "r²SCAN-D4": 21.2, "LC-ωPBE-D3(BJ)": 22.7, "ωB97M-V in C-PCM": 16.9}, "energy_without_thermal_terms_by_ωB97M-V_kJ_per_mol": -40.8, "centre": "Si2", "centre's_charge": 0.54, "centre's_neighbours": [{"atoms": "Si2–F5", "group": "F, which leaves", "length_ang": 1.687, "bond_order": 0.52, "charge": -0.63, "hydrogen_bonds_accepted": 0}, {"atoms": "Si2–Si1", "group": "SiH₃", "length_ang": 2.346, "bond_order": 0.97, "charge": 0.39, "angle_from_the_leaving_atom": 103}, {"atoms": "Si2–Si3", "group": "SiH₃", "length_ang": 2.351, "bond_order": 0.97, "charge": 0.38, "angle_from_the_leaving_atom": 102}, {"atoms": "Si2–Si4", "group": "SiH₃", "length_ang": 2.346, "bond_order": 0.97, "charge": 0.38, "angle_from_the_leaving_atom": 103}], "imaginary_modes_counted_as_real_per_cm": ["27i", "9i"]}, {"point": "saddle 1", "what": "Between the two ends of its descents, Si2–O7 forms and H21 moves from O7 to O10.", "unstable_mode_per_cm": "149i", "that_mode_mostly_changes": ["O10–H21", "O7–H21"], "free_energy_at_25_C_kJ_per_mol": {"ωB97M-V": 19.9, "PBE0-D3(BJ)": 22.5, "r²SCAN-D4": 20.0, "LC-ωPBE-D3(BJ)": 22.2, "ωB97M-V in C-PCM": 14.9}, "energy_without_thermal_terms_by_ωB97M-V_kJ_per_mol": -40.5, "note": "By ωB97M-V, with the thermal terms, it lies under a neighbouring minimum, and so is no barrier from that side.", "centre": "Si2", "centre's_charge": 0.55, "centre's_neighbours": [{"atoms": "Si2–F5", "group": "F, which leaves", "length_ang": 1.696, "bond_order": 0.51, "charge": -0.64, "hydrogen_bonds_accepted": 0}, {"atoms": "Si2–Si1", "group": "SiH₃", "length_ang": 2.344, "bond_order": 0.97, "charge": 0.39, "angle_from_the_leaving_atom": 102}, {"atoms": "Si2–Si3", "group": "SiH₃", "length_ang": 2.344, "bond_order": 0.97, "charge": 0.39, "angle_from_the_leaving_atom": 102}, {"atoms": "Si2–Si4", "group": "SiH₃", "length_ang": 2.351, "bond_order": 0.97, "charge": 0.38, "angle_from_the_leaving_atom": 101}, {"atoms": "Si2–O7", "group": "OH₂", "length_ang": 2.457, "bond_order": 0.16, "charge": -0.79, "hydrogen_bonds_accepted": 1, "angle_from_the_leaving_atom": 179}], "other_changing_bonds": [{"atoms": "O7–H21", "length_ang": 1.112, "bond_order": 0.53}, {"atoms": "O10–H21", "length_ang": 1.34, "bond_order": 0.33}], "other_imaginary_modes_counted_as_real_per_cm": ["9i"]}, {"point": "intermediate 1", "what": "an adduct", "molecules": "Si₄H₁₀OF⁻ + 4 H₂O", "free_energy_at_25_C_kJ_per_mol": {"ωB97M-V": -16.3, "PBE0-D3(BJ)": -10.7, "r²SCAN-D4": -12.9, "LC-ωPBE-D3(BJ)": -4.9, "ωB97M-V in C-PCM": -22.5}, "energy_without_thermal_terms_by_ωB97M-V_kJ_per_mol": -92.6, "centre": "Si2", "centre's_charge": 0.78, "centre's_neighbours": [{"atoms": "Si2–F5", "group": "F, which leaves", "length_ang": 1.836, "bond_order": 0.34, "charge": -0.65, "hydrogen_bonds_accepted": 1}, {"atoms": "Si2–Si1", "group": "SiH₃", "length_ang": 2.352, "bond_order": 0.92, "charge": 0.32, "angle_from_the_leaving_atom": 91}, {"atoms": "Si2–Si3", "group": "SiH₃", "length_ang": 2.476, "bond_order": 0.77, "charge": 0.16, "angle_from_the_leaving_atom": 175}, {"atoms": "Si2–Si4", "group": "SiH₃", "length_ang": 2.355, "bond_order": 0.92, "charge": 0.29, "angle_from_the_leaving_atom": 92}, {"atoms": "Si2–O6", "group": "OH", "length_ang": 1.704, "bond_order": 0.68, "charge": -0.89, "hydrogen_bonds_accepted": 1, "angle_from_the_leaving_atom": 88}]}, {"point": "saddle 2", "what": "Between the two ends of its descents, Si2–F5 breaks.", "unstable_mode_per_cm": "70i", "that_mode_mostly_changes": ["Si2–F5"], "free_energy_at_25_C_kJ_per_mol": {"ωB97M-V": 3.3, "PBE0-D3(BJ)": 9.7, "r²SCAN-D4": 6.8, "LC-ωPBE-D3(BJ)": 10.7, "ωB97M-V in C-PCM": -5.0}, "energy_without_thermal_terms_by_ωB97M-V_kJ_per_mol": -71.9, "centre": "Si2", "centre's_charge": 0.62, "centre's_neighbours": [{"atoms": "Si2–F5", "group": "F, which leaves", "length_ang": 2.28, "bond_order": 0.14, "charge": -0.71, "hydrogen_bonds_accepted": 1}, {"atoms": "Si2–Si1", "group": "SiH₃", "length_ang": 2.345, "bond_order": 0.94, "charge": 0.35, "angle_from_the_leaving_atom": 76}, {"atoms": "Si2–Si3", "group": "SiH₃", "length_ang": 2.344, "bond_order": 0.94, "charge": 0.37, "angle_from_the_leaving_atom": 75}, {"atoms": "Si2–Si4", "group": "SiH₃", "length_ang": 2.381, "bond_order": 0.9, "charge": 0.27, "angle_from_the_leaving_atom": 178}, {"atoms": "Si2–O6", "group": "OH", "length_ang": 1.683, "bond_order": 0.72, "charge": -0.88, "hydrogen_bonds_accepted": 1, "angle_from_the_leaving_atom": 84}]}, {"point": "the products' complex", "molecules": "Si₄H₁₀O + F⁻ + 4 H₂O", "free_energy_at_25_C_kJ_per_mol": {"ωB97M-V": -29.5, "PBE0-D3(BJ)": -34.7, "r²SCAN-D4": -30.9, "LC-ωPBE-D3(BJ)": -32.6, "ωB97M-V in C-PCM": -29.6}, "energy_without_thermal_terms_by_ωB97M-V_kJ_per_mol": -96.4, "centre": "Si2", "centre's_charge": 0.52, "centre's_neighbours": [{"atoms": "Si2–F5", "group": "F, which leaves", "length_ang": 3.57, "bond_order": 0, "charge": -0.68, "hydrogen_bonds_accepted": 3}, {"atoms": "Si2–Si1", "group": "SiH₃", "length_ang": 2.351, "bond_order": 0.97, "charge": 0.37}, {"atoms": "Si2–Si3", "group": "SiH₃", "length_ang": 2.355, "bond_order": 0.95, "charge": 0.34}, {"atoms": "Si2–Si4", "group": "SiH₃", "length_ang": 2.356, "bond_order": 0.95, "charge": 0.35}, {"atoms": "Si2–O7", "group": "OH", "length_ang": 1.664, "bond_order": 0.77, "charge": -0.91, "hydrogen_bonds_accepted": 1}], "imaginary_modes_counted_as_real_per_cm": ["31i", "14i"]}], "barrier": {"at_25_C_kJ_per_mol": {"ωB97M-V": 20.5, "PBE0-D3(BJ)": 23.2, "r²SCAN-D4": 21.2, "ωB97M-V in C-PCM": 17.5}, "range_over_the_methods_kJ_per_mol": 5.7, "that_range_as_percent_of_ωB97M-V's_barrier": 28, "by_ωB97M-V_it_runs": "from the separate reactants to the reactants' complex", "its_parts_by_ωB97M-V_kJ_per_mol": {"energy_in_a_vacuum": -89.4, "the_continuum": 48.5, "zero_point_energy": 8.4, "thermal_enthalpy": -1.1, "minus_T_times_entropy": 54.1}, "the_same_rise_by_the_structures'_B3LYP-D4_kJ_per_mol": 25.4}, "rates": [{"celsius": 25, "barrier_by_ωB97M-V_kJ_per_mol": 20.5, "log10_of_the_rate_per_second_with_1_mol_per_L_of_etchant": {"ωB97M-V": 9.2, "PBE0-D3(BJ)": 8.7, "r²SCAN-D4": 9.1, "LC-ωPBE-D3(BJ)": 8.8, "ωB97M-V in C-PCM": 9.7}}, {"celsius": 80, "barrier_by_ωB97M-V_kJ_per_mol": 30.5, "log10_of_the_rate_per_second_with_1_mol_per_L_of_etchant": {"ωB97M-V": 8.4, "PBE0-D3(BJ)": 8.0, "r²SCAN-D4": 8.3, "LC-ωPBE-D3(BJ)": 8.0, "ωB97M-V in C-PCM": 8.9}}], "net_reaction": {"about": "That bond's reaction with the neutral reagent, between separate molecules in the continuum with no explicit water, each at 1 mol/L but for water, which is pure. Against eight measured equilibria, ωB97M-V's net reactions are 28 kJ/mol (109%) too favourable for the four in which HF replaces a borate's OH, and 6 (47%) off on average for the rest. Against the NBS tables (Wagman et al., J. Phys. Chem. Ref. Data 11, Suppl. 2, 1982), ωB97M-V in SMD hydrates a lone HF 14 kJ/mol (43%) too weakly, and a water 4 kJ/mol (16%) too strongly, which by itself makes the side with HF too high.", "smiles": "F[Si]([SiH3])([SiH3])[SiH3] + O >> F + O[Si]([SiH3])([SiH3])[SiH3]", "free_energy_at_25_C_kJ_per_mol": {"ωB97M-V": 31.5, "PBE0-D3(BJ)": 28.7, "r²SCAN-D4": 32.1, "LC-ωPBE-D3(BJ)": 29.7, "CCSD(T)": 30.8, "ωB97M-V in C-PCM": 28.6}, "energy_without_thermal_terms_by_ωB97M-V_kJ_per_mol": 39.8}, "other_saddles_or_held_points": {"about": "These are the structures' own B3LYP-D4 energies, with no thermal terms, above the reactants' complex. None is on the paths above.", "list": [{"between": ["intermediate 1", "an adduct"], "is_a_saddle": true, "energy_kJ_per_mol": -0.5, "changing_bonds_ang": ["Si–O 2.17", "O–H 1.40", "O–H 1.08"]}, {"between": ["the reactants' complex", "an adduct"], "is_a_saddle": true, "energy_kJ_per_mol": 10.1, "changing_bonds_ang": ["Si–O 2.54", "O–H 1.13", "O–H 1.31"]}]}, "starts_in_the_search": 9413, "doubts": ["Some of these results are doubtful; see the notes after them."], "series": ["Si–F, with H or SiH₃ on the centre, in which what changes is the number of SiH₃ groups on the centre", "Si(SiH₃)₃–F with each etchant"], "structures_ang": {"the separate cluster": ["F -0.665 1.652 -1.387", "Si -0.177 0.442 -0.370", "Si -0.262 -1.583 -1.567", "Si 2.020 0.928 0.317", "Si -1.659 0.408 1.457", "H 0.639 -1.534 -2.748", "H 0.185 -2.668 -0.656", "H -1.647 -1.870 -2.024", "H 2.937 0.975 -0.852", "H 2.462 -0.149 1.241", "H 2.073 2.232 1.028", "H -1.228 -0.676 2.378", "H -1.630 1.705 2.182", "H -3.047 0.138 1.001"], "the reactants' complex": ["Si -2.282 -2.158 -0.742", "Si -1.155 -1.465 1.196", "Si -1.530 0.772 1.813", "Si 1.063 -2.198 1.415", "F -1.959 -2.306 2.418", "O 3.746 0.019 -1.104", "O 0.026 -0.227 -0.676", "O -1.351 1.677 -2.213", "O 0.516 3.531 -1.217", "O 1.763 1.488 -0.170", "H -1.331 -2.680 -1.759", "H -3.041 -1.033 -1.347", "H -3.253 -3.244 -0.428", "H -0.255 1.482 2.090", "H -2.263 1.517 0.758", "H -2.352 0.813 3.055", "H 1.954 -1.074 1.805", "H 1.569 -2.770 0.139", "H 1.177 -3.252 2.462", "H 3.478 -0.896 -0.931", "H 0.777 0.495 -0.429", "H 0.448 -0.825 -1.310", "H -0.975 0.923 -1.706", "H -0.776 2.424 -1.931", "H 1.022 2.776 -0.759", "H 1.844 1.570 0.791", "H 2.998 0.580 -0.724", "H 0.143 4.060 -0.497"], "saddle 1": ["Si -2.204 -1.165 -1.526", "Si -1.869 -0.955 0.784", "Si -2.562 1.055 1.770", "Si 0.137 -1.861 1.609", "F -2.992 -2.062 1.410", "O 3.518 0.565 0.467", "O -0.272 0.686 -0.106", "O 1.419 1.131 -3.628", "O 1.437 2.111 1.591", "O 1.708 -0.111 -1.312", "H -3.308 -2.118 -1.836", "H -0.975 -1.667 -2.196", "H -2.557 0.146 -2.135", "H -1.542 1.560 2.726", "H -2.795 2.105 0.743", "H -3.834 0.873 2.525", "H 0.952 -2.458 0.518", "H -0.173 -2.947 2.581", "H 0.968 -0.848 2.307", "H 3.684 -0.205 1.030", "H 0.606 0.302 -0.671", "H -0.686 1.344 -0.685", "H 2.304 1.402 -3.911", "H 1.564 0.642 -2.759", "H 2.249 1.640 1.301", "H 1.632 -1.069 -1.433", "H 2.854 0.243 -0.228", "H 0.737 1.663 1.063"], "intermediate 1": ["Si -3.048 0.894 -1.197", "Si -1.090 0.057 -0.197", "Si -2.390 -0.865 1.698", "Si -0.448 -2.111 -0.855", "F -0.056 0.833 -1.500", "O -0.201 0.937 0.960", "O 3.521 0.605 0.433", "O 1.722 -0.573 2.226", "O 2.470 0.135 -2.082", "O 1.808 2.769 0.398", "H -4.114 -0.151 -1.173", "H -3.579 2.047 -0.410", "H -2.940 1.368 -2.609", "H -1.552 -1.535 2.750", "H -3.154 0.175 2.468", "H -3.431 -1.894 1.362", "H -1.661 -2.973 -0.963", "H 0.297 -2.252 -2.143", "H 0.414 -2.736 0.194", "H 0.441 1.602 0.615", "H 3.214 0.319 -0.458", "H 2.962 0.101 1.068", "H 0.961 -0.072 1.842", "H 1.536 -1.501 2.016", "H 1.529 0.371 -1.908", "H 2.441 -0.765 -2.440", "H 2.515 2.076 0.402", "H 1.830 3.140 -0.497"], "saddle 2": ["Si 2.206 -1.092 0.042", "Si 0.936 0.816 -0.453", "Si 1.889 2.838 0.252", "Si 1.052 0.960 -2.827", "F 0.896 0.725 1.825", "O -0.732 0.655 -0.307", "O -2.223 -0.986 -1.883", "O -3.419 -2.120 0.308", "O -2.225 -0.128 1.860", "O -0.081 -1.013 3.395", "H 2.748 -1.765 -1.178", "H 3.379 -0.789 0.908", "H 1.367 -2.104 0.742", "H 2.318 3.706 -0.887", "H 3.101 2.632 1.092", "H 0.909 3.638 1.038", "H 0.296 2.111 -3.413", "H 2.474 1.146 -3.250", "H 0.567 -0.257 -3.548", "H -1.124 0.448 0.580", "H -1.635 -0.379 -1.366", "H -1.619 -1.578 -2.356", "H -3.045 -1.776 -0.542", "H -4.379 -2.028 0.218", "H -2.683 -0.863 1.392", "H -1.583 -0.560 2.468", "H 0.235 -1.881 3.106", "H 0.375 -0.353 2.785"], "the products' complex": ["Si -2.355 -1.872 1.174", "Si -0.214 -0.951 0.867", "Si 0.400 -1.289 -1.381", "Si 1.303 -2.137 2.224", "F 1.508 2.144 0.412", "O -2.606 2.022 0.559", "O -0.285 0.657 1.291", "O -1.978 2.010 -2.176", "O 0.692 2.550 -2.010", "O 3.731 0.775 0.209", "H -2.274 -3.350 1.020", "H -3.326 -1.351 0.176", "H -2.876 -1.570 2.535", "H -0.597 -0.708 -2.321", "H 1.732 -0.704 -1.692", "H 0.470 -2.756 -1.631", "H 2.693 -1.634 2.065", "H 0.934 -2.023 3.662", "H 1.284 -3.579 1.853", "H -1.808 1.563 0.900", "H 0.460 1.271 0.957", "H -2.455 2.038 -0.413", "H -2.061 1.090 -2.469", "H -1.001 2.173 -2.138", "H 1.223 1.973 -2.578", "H 1.029 2.388 -1.083", "H 2.881 1.285 0.283", "H 3.495 -0.016 -0.296"]}, "notes_on_the_results": {"doubts": ["The highest point of the climb is the reactants' complex, and no saddle, so the barrier is only a rough one."]}, "run_times": ["search by a learned potential (OrbMol-v2) plus a model of solvation (28 atoms): 670 s on 32 vCPUs (AMD EPYC).", "convergence of saddles, with the descents to their ends, by B3LYP-D4 in C-PCM water, in PySCF, 4 runs (28 atoms): 380 to 1,720 s each on 8 vCPUs (AMD EPYC, Intel Xeon).", "relaxation of the lowest candidates by B3LYP-D4 in C-PCM water, in PySCF, 3 runs (28 atoms): 358 to 668 s each on 8 vCPUs (AMD EPYC, Intel Xeon).", "vibrations by B3LYP-D4 in C-PCM water, in PySCF, 5 runs (28 atoms): 516 to 652 s each on 32 vCPUs (AMD EPYC, Intel Xeon).", "def2-TZVPD single points in PySCF, in four functionals in SMD water, and in ωB97M-V also in C-PCM and a vacuum, 12 runs (2 to 28 atoms): 11 to 1,115 s each on 4 vCPUs (AMD EPYC, Intel Xeon).", "search by a learned potential (OrbMol-v2) plus a model of solvation, 3 runs (14 to 15 atoms): 19 to 384 s each on 16 vCPUs (AMD EPYC).", "relaxation of the lowest candidates by B3LYP-D4 in C-PCM water, in PySCF, 5 runs (2 to 15 atoms): 12 to 130 s each on 4 vCPUs (AMD EPYC).", "vibrations by B3LYP-D4 in C-PCM water, in PySCF, 2 runs (14 to 15 atoms): 125 to 146 s each on 16 vCPUs (AMD EPYC).", "search by a learned potential (OrbMol-v2) plus a model of solvation, with no result as it stopped with an error: 64 s on 16 vCPUs (AMD EPYC).", "vibrations by B3LYP-D4 in C-PCM water, in PySCF, 3 runs (2 to 14 atoms): 7 to 258 s each on 4 vCPUs (AMD EPYC, Intel Xeon).", "search by a learned potential (OrbMol-v2) plus a model of solvation, 2 runs (2 to 3 atoms): 10 to 11 s each on 4 vCPUs (AMD EPYC)."]}